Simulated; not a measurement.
{"formula": "Na2S2", "space_group": "P6_3/mmc", "property": "phonon spectrum", "method": {"name": "harmonic phonons by finite displacements in r²SCAN", "program": "The DFT code for the forces and phonopy 4.13 for the interpolation, with our own scripts for the force constants and sums", "known_error": "In our tests of r²SCAN on insulators without moments, the highest optical frequency at Γ, without any longitudinal shift, was typically 1.3% from the measured one (91 crystals) and the entropy at 298 K 1.2% (62), with nine in ten within about 6 and 4%, but one soft polar mode was 30% too low."}, "notes": ["The force constants are from frozen waves at 8 distinct wavevectors, on a superlattice that is at least 17 Å across.", "The LO–TO splitting is from Born charges and ε∞ found by perturbation theory with r²SCAN.", "The sums over the modes are given whether or not the crystal survives to each temperature, and leave out anharmonicity and thermal expansion.", "An instability between the calculated wavevectors could be missed, as could a weak one to a uniform strain.", "The Debye temperature is that of a Debye spectrum with the same mean frequency, and can lie far from the usual one, which rests on the sound waves.", "The dispersion's lines are in the reciprocal axes of the conventional cell, and run from Γ up to the wave that doubles the primitive cell. A point with * is interpolated, which is least sure for the lowest branches, and can make a real mode imaginary. At ζ = 0 the longitudinal modes have their shift for that direction.", "The remaining notes are on the crystal's structure and ground state.", "The gap in r²SCAN is typically 20 to 30% too narrow, by our tests."], "structure": {"cell": {"a": 4.457, "c": 10.214}, "sites": [["Na", "2a", 0, 0, 0], ["Na", "2c", "1/3", "2/3", 0.25], ["S", "4f", "1/3", "2/3", 0.6443]], "relaxed_in": "r²SCAN", "starting_structure": "a calculated one from the Materials Project"}, "values": {"has_imaginary_modes": false, "highest_frequency_cm-1": 450, "optical_frequencies_at_gamma_cm-1": [67, 67, 90, 90, 110, 135, 141, 141, 157, 157, 178, 180, 180, 180, 182, 230, 230, 231, 231, 439, 450], "frequencies_at_zone_boundary_cm-1": {"A": [41, 41, 41, 41, 75, 75, 114, 114, 114, 114, 174, 174, 174, 174, 176, 176, 190, 190, 230, 230, 230, 230, 444, 444], "M": [78, 88, 91, 96, 100, 122, 126, 128, 139, 140, 157, 157, 160, 176, 177, 183, 201, 208, 217, 230, 234, 238, 441, 445], "L": [80, 80, 96, 96, 121, 121, 121, 121, 133, 133, 157, 157, 173, 173, 177, 177, 204, 204, 228, 228, 232, 232, 442, 442]}, "dispersion_cm-1": {"(ζ, 0, 0)": {"ζ = 0": [0, 0, 0, 67, 67, 90, 90, 110, 135, 141, 141, 157, 172, 177, 179, 180, 180, 182, 230, 230, 231, 281, 439, 450], "ζ = 1/8*": [28, 30, 56, 71, 86, 87, 92, 118, 133, 144, 153, 154, 165, 171, 175, 179, 181, 184, 230, 232, 237, 276, 439, 449], "ζ = 1/4": [55, 56, 79, 85, 96, 106, 121, 129, 133, 147, 149, 150, 157, 166, 168, 181, 184, 193, 230, 232, 239, 265, 439, 447], "ζ = 3/8*": [72, 80, 85, 89, 99, 125, 127, 134, 143, 145, 153, 155, 156, 160, 168, 182, 197, 203, 228, 230, 233, 249, 440, 446], "ζ = 1/2": [78, 88, 91, 96, 100, 122, 126, 128, 139, 140, 157, 157, 160, 176, 177, 183, 201, 208, 217, 230, 234, 238, 441, 445]}, "(ζ, ζ, 0)": {"ζ = 0": [0, 0, 0, 67, 67, 90, 90, 110, 135, 141, 141, 157, 172, 177, 179, 180, 180, 182, 230, 230, 231, 281, 439, 450], "ζ = 1/6*": [63, 70, 85, 88, 105, 121, 123, 128, 132, 140, 147, 154, 154, 163, 171, 179, 190, 194, 231, 232, 240, 257, 440, 447], "ζ = 1/4": [88, 93, 98, 110, 121, 122, 128, 133, 139, 140, 141, 153, 161, 164, 177, 183, 196, 204, 226, 227, 235, 237, 441, 444], "ζ = 1/3*": [102, 102, 110, 115, 115, 124, 131, 138, 138, 140, 142, 142, 173, 173, 178, 182, 203, 203, 217, 217, 233, 235, 442, 442], "ζ = 1/2": [78, 88, 91, 96, 100, 122, 126, 128, 139, 140, 157, 157, 160, 176, 177, 183, 201, 208, 217, 230, 234, 238, 441, 445]}, "(0, 0, ζ)": {"ζ = 0": [0, 0, 0, 67, 67, 90, 90, 110, 141, 141, 157, 157, 177, 177, 180, 180, 182, 194, 230, 230, 231, 231, 439, 450], "ζ = 1/8*": [11, 11, 20, 64, 64, 92, 92, 108, 138, 138, 160, 160, 177, 177, 180, 180, 183, 193, 230, 230, 231, 231, 439, 449], "ζ = 1/4*": [21, 21, 40, 58, 58, 99, 99, 100, 131, 131, 165, 165, 177, 177, 179, 179, 185, 193, 230, 230, 231, 231, 440, 448], "ζ = 3/8*": [31, 31, 50, 50, 58, 89, 106, 106, 123, 123, 170, 170, 176, 176, 177, 177, 187, 191, 230, 230, 231, 231, 442, 446], "ζ = 1/2": [41, 41, 41, 41, 75, 75, 114, 114, 114, 114, 174, 174, 174, 174, 176, 176, 190, 190, 230, 230, 230, 230, 444, 444]}}, "density_of_states": {"bin_width_cm-1": 25, "percent_of_modes": [0, 1, 4, 12, 11, 17, 16, 11, 4, 14, 1, 0, 0, 0, 0, 0, 0, 8]}, "mean_frequency_cm-1": 178, "mean_frequency_by_element_cm-1": {"Na": 160, "S": 196}, "debye_temperature_of_the_mean_frequency_K": 342, "widest_gap_cm-1": 158, "branch_groups": [{"branches": 18, "range_cm-1": [0, 208], "kinetic_energy_percent": {"Na": 50, "S": 50}}, {"branches": 4, "range_cm-1": [217, 281], "kinetic_energy_percent": {"Na": 74, "S": 26}}, {"branches": 2, "range_cm-1": [439, 450], "kinetic_energy_percent": {"S": 100}}], "zero_point_energy_meV_per_atom": 33.1, "vibrational_free_energy_meV_per_atom": {"50 K": 33, "100 K": 29, "200 K": 11, "298 K": -18, "600 K": -149, "1000 K": -382}, "vibrational_entropy_J_per_K_mol_atoms": {"50 K": 2.9, "100 K": 10.6, "200 K": 23.7, "298 K": 32.6, "600 K": 49.4, "1000 K": 62.0}, "isochoric_heat_capacity_J_per_K_mol_atoms": {"50 K": 6.8, "100 K": 15.5, "200 K": 21.4, "298 K": 23.2, "600 K": 24.5, "1000 K": 24.8}, "isochoric_specific_heat_at_298_K_J_per_g_K": 0.842, "mean_on_site_force_constant_N_per_m": {"Na": 39, "S": 100}, "rms_displacement_along_one_axis_at_298_K_Å": {"Na": 0.143, "S": 0.126}, "rms_displacement_along_one_axis_at_0_K_Å": {"Na": 0.073, "S": 0.061}, "rms_displacement_by_axis_at_298_K_Å": {"Na": {"c": 0.152, "perpendicular to c": 0.138}, "S": {"c": 0.121, "perpendicular to c": 0.129}}}, "measured": ["The measured highest Raman-active phonon that isn't an LO mode is 450 cm⁻¹, the S–S stretch, by Raman scattering, on a powder (Zhang, thesis, 2019).", "A measured frequency includes anharmonicity, which a harmonic one leaves out, and a mode that the measurement doesn't see can lie higher.", "Measured on Na2S2 (P-62m): standard entropy 25 cal/(mol K) (298 K).", "Measured on Na2S2 (P-62m): standard entropy 25 cal/(mol K), or 26.2 J/(K·mol of atoms) (298 K)."], "ground_state": {"method": "r²SCAN", "program": "dft", "energy_above_hull_meV_per_atom": 0, "magnetic_order": "none"}, "notes_on_the_results": {"notes": ["The optical frequencies at Γ are without the shift of the longitudinal modes, which takes none above the highest.", "The zone's boundary is listed only where a wave doubles the cell. The softest mode there has 61% of its kinetic energy on S and 39% on Na, and moves the atoms mostly perpendicular to c."]}, "run_times": {"this_property": ["r²SCAN single point, 7 runs (8 atoms, 192 k-points): 8 to 22 s each on 4 vCPUs (AMD EPYC), summing to 2.0 min.", "r²SCAN single point, 26 runs: from 7 s (16 atoms, 96 k-points) to 28 s (32 atoms, 48 k-points) on 16 vCPUs (AMD EPYC), summing to 7.5 min.", "r²SCAN DFPT permittivity and Born charges with their ground state (8 atoms, 108 k-points, further k-points of its own for the field's response): 19 s on 4 vCPUs (AMD EPYC).", "phonopy, phonon spectrum and thermal properties from given force constants (8 atoms): 3 s on 4 vCPUs (AMD EPYC).", "phonopy, phonon density of states from given force constants (8 atoms): 2 s on 4 vCPUs (AMD EPYC).", "phonopy, phonon dispersion from given force constants (8 atoms): 2 s on 4 vCPUs (AMD EPYC).", "Together these used 2.2 vCPU-hours."]}}